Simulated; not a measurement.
{"formula": "Cs4AmF10", "space_group": "C2/m", "property": "relaxed structure and formation energy", "method": {"name": "r²SCAN", "program": "dft", "known_error": "On compounds of Pa to Cm in our tests, with or without rVV10, it missed over 50 measured formation enthalpies by 0.07 to 0.08 eV per atom and 147 volumes by 2.2% on average."}, "notes": ["DFT took every step of the relaxation. No distortion of lower symmetry was looked for, except any that an order of spins or orbitals brings, so the crystal may be unstable against one.", "The values with spin–orbit coupling rest on a further run, with no atom moved and the spins started along c. All the others leave it out. With Pa to Cm we haven't tested the coupling's effect on the formation energy against measurement, and it can differ much between functionals and between programs.", "The hull is built from a list of measured and predicted phases of these elements, in the same method. Most of those were relaxed by a learned potential and then loosely by DFT, which in a few left the potential's cell as it was.", "In our tests the cohesive energies of Th to Cm missed by up to 1 eV per atom.", "The density takes Am's mass number as 243.", "A label such as Cs1 counts that element's sites, in the structure's order.", "The formation energy is relative to bcc Cs, distorted double hcp Am (antiferromagnetic in r²SCAN, unlike the real metal) and F₂ molecules.", "Nearly all the compounds of Am from which the hull is built are copies of like elements' compounds, so a missing competing phase is likelier than usual.", "A partly filled 5f shell has several states in r²SCAN, and a calculation can end in one that is up to 0.1 eV per atom above the lowest, with another gap and another ranking of the magnetic orders. An order of the 5f electrons can distort a crystal far more here than it really does: in our tests it strained a cubic one by 3.5%. In our tests against measurement, r²SCAN bound trivalent americium too weakly, by about 0.8 eV for each Am atom, and tetravalent by 0.4. So it can make americium divalent where it really isn't.", "The moments on americium are the spins alone, without the orbital moment, which opposes the spin and is usually as large or larger. The real moments on americium, and their order, may be quite different, or they may vanish.", "Americium has no stable isotope, so this crystal is radioactive.", "r²SCAN can choose the wrong magnetic order, or give one to a crystal that really has none."], "caution": "Some of these results are doubtful; see the notes after them.", "structure": {"cell": {"a": 14.577, "b": 6.276, "c": 10.172, "beta": 132.96}, "sites": [["Cs", "4i", 0.2272, 0, 0.8456], ["Cs", "4i", 0.3894, 0, 0.5893], ["Am", "2a", 0, 0, 0], ["F", "4h", 0, 0.1592, 0.5], ["F", "8j", 0.0672, 0.1988, 0.9053], ["F", "8j", 0.1536, 0.1977, 0.2267]], "relaxed_in": "r²SCAN", "before_relaxation": {"source": "a guess, made by putting other elements into another crystal's structure, with its cell estimated from like compounds, by learned potentials and a fit to DFT's volumes", "space_group": "I4/m", "cell": {"a": 10.12, "c": 6.558}, "sites": [["Cs", "8h", 0.1908, 0.4063, 0], ["Am", "2a", 0, 0, 0], ["F", "4d", 0, 0.5, 0.25], ["F", "16i", 0.0803, 0.1459, 0.1818]]}}, "values": {"formation_energy_eV_per_atom": -2.877, "energy_above_hull_meV_per_atom": 21, "cohesive_energy_eV_per_atom": 3.8, "band_gap_eV": 1.02, "gap_is_direct": true, "least_direct_gap_eV": 1.02, "density_g_per_cm3": 4.7, "volume_Å3_per_atom": 22.7, "magnetic_order": "ferromagnetic", "kind_of_order_is_decided_in_this_method": false, "net_moment_μB_per_formula_unit": 3.0, "formation_energy_with_spin_orbit_eV_per_atom": -2.92, "band_gap_with_spin_orbit_eV": 0.97, "dimensions_of_bonding": 3, "is_polar": false, "nearest_neighbours_Å": {"F–F": 2.0, "Am–F": 2.17, "Cs–F": 2.91}, "neighbours": {"Cs1": "8 F at 2.91 to 3.05 Å", "Cs2": "8 F at 3.02 to 3.16 Å", "Am": "8 F (4 at 2.17 and 4 at 2.20 Å) [AmF₈ cube]", "F1": "1 F at 2.00 Å and 4 Cs (2 at 2.91 and 2 at 3.16 Å)", "F2": "1 Am at 2.17 Å and 3 Cs (1 at 2.94, 1 at 3.04 and 1 at 3.05 Å)", "F3": "1 Am at 2.20 Å and 3 Cs (1 at 2.98, 1 at 3.02 and 1 at 3.11 Å)"}, "lowest_mixture_of_other_formulas": [{"formula": "Cs3AmF8", "space_group": "I4/mmm", "share_of_atoms": 0.8, "formation_energy_eV_per_atom": -3.11, "structure_is_by_analogy": true}, {"formula": "CsF2", "space_group": "I4/mmm", "share_of_atoms": 0.2, "formation_energy_eV_per_atom": -2.049, "structure_is_from": "Alexandria"}], "energy_above_that_mixture_meV_per_atom": 21}, "notes_on_the_results": {"notes": ["The lowest orders that were compared lie within 1 meV per magnetic atom of each other, so in this method the crystal would order only below about 10 K, if at all, unless other pairs of spins couple more strongly.", "The crystal's relaxation began in space group I4/m with 15 atoms in the primitive cell, and didn't keep that symmetry.", "Another structure of this formula, one built by analogy with a form of Cs₄NpF₁₀, in space group I4/m, lies 21 meV per atom above the crystal.", "The magnetic order is undecided, since the lowest states are too close to rank with confidence.", "The starting structure's symmetry leaves electrons in a partly filled degenerate level, so strains that split it were tried too, and led to this state.", "Spin–orbit coupling, which the search of orders leaves out, splits an f shell's levels by itself, so the real crystal may gain nothing by distorting.", "The band gap is direct, at the zone-boundary point k = (1, 0, −0.5). Both edges of the gap belong to the majority spin. r²SCAN puts the filled 5f levels of americium too high and the empty ones too low, so the real gap may be much wider than r²SCAN's, as it was by 1.5 to 2 eV in our tests of three dioxides. Here k is in the reciprocal axes of the conventional cell."]}, "run_times": {"relaxation_and_ground_state": ["r²SCAN single point, 4 runs (15 atoms, spin-polarised): from 56 s to 4.2 min (both of those: 48 k-points, light settings) on 4 vCPUs, summing to 7.2 min.", "r²SCAN single point, 29 runs (spin-polarised): from 16 s (15 atoms, 60 k-points, light settings) to 14 min (30 atoms, 30 k-points, light settings) on 16 vCPUs, summing to 74 min.", "r²SCAN single point (30 atoms, 96 k-points, spin-polarised, light settings): 5.3 min on 32 vCPUs (Intel Xeon).", "r²SCAN relaxation, 4 runs (15 atoms, spin-polarised): from 2.2 min (48 k-points, 10 steps) to 17 min (108 k-points, 25 steps) on 16 vCPUs (Intel Xeon), summing to 25 min.", "r²SCAN relaxation (30 atoms, 72 k-points, spin-polarised, 19 steps): 82 min on 32 vCPUs (Intel Xeon).", "r²SCAN relaxation, with its SCF unconverged (30 atoms, 72 k-points, spin-polarised): 5.0 min on 16 vCPUs (Intel Xeon).", "r²SCAN single point with band energies, 2 runs (15 atoms, 135 k-points, spin-polarised): 61 s (bands at 5 k-points) and 90 s (bands at 66 k-points) on 16 vCPUs (Intel Xeon).", "r²SCAN single point with band energies (15 atoms, 24 k-points, bands at 11 k-points, spin-polarised): 4.5 min on 4 vCPUs (Intel Xeon).", "r²SCAN+SOC single point with band energies (15 atoms, 24 k-points, bands at 11 k-points): 94 s on 16 vCPUs (Intel Xeon).", "Together these used 76 vCPU-hours."]}}